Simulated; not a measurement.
{"formula": "C7H5LaO7S", "space_group": "P-1", "property": "surface energy and band edges", "of": {"face": "(1 0 0)", "termination": "half a plane of H, with half a plane of C at 0.86 Å, O at 1.17 Å, O at 1.53 Å, half a plane of C4O2S2 at 1.96 Å, half a plane of C at 3.11 Å, LaO at 3.44 Å, half a plane of H at 3.94 Å and C at 4.34 Å beneath it as cut"}, "method": {"name": "r²SCAN+rVV10 on a slab", "program": "dft"}, "notes": ["The cut isn't flat, but goes round some atoms.", "The cut breaks 5.4 La–O (2.49 to 2.56 Å) bonds per nm², besides 2.7 H···O (1.67 Å) hydrogen bonds, for the two new faces together.", "The slab is bare and stoichiometric. A learned potential (PET-OMat) chose its cut and starting positions, from which r²SCAN+rVV10 relaxed it.", "The remaining notes are on the crystal's structure and ground state.", "The gap in r²SCAN+rVV10 is typically 20 to 30% too narrow, by our tests."], "caution": "Some of these results are doubtful; see the notes after them.", "values": {"surface_energy_J_per_m2": null, "ionisation_energy_eV": null, "electron_affinity_eV": null}, "structure": {"cell": {"a": 6.189, "b": 8.116, "c": 9.876, "alpha": 111.6, "beta": 93.8, "gamma": 93.27}, "sites": [["La", "2i", 0.2391, 0.3524, 0.044], ["H", "2i", 0.3184, 0.9284, 0.6044], ["H", "2i", 0.3267, 0.3293, 0.4507], ["H", "2i", 0.3262, 0.8132, 0.334], ["H", "2i", 0.31, 0.7901, 0.9344], ["H", "2i", 0.4067, 0.9283, 0.0837], ["C", "2i", 0.0042, 0.194, 0.4074], ["C", "2i", 0.0066, 0.6788, 0.2887], ["C", "2i", 0.1805, 0.8469, 0.533], ["C", "2i", 0.1818, 0.3562, 0.6478], ["C", "2i", 0.1835, 0.2966, 0.4967], ["C", "2i", 0.1849, 0.7834, 0.3831], ["C", "2i", 0.3836, 0.4485, 0.7389], ["O", "2i", 0.0214, 0.6112, 0.1457], ["O", "2i", 0.0732, 0.7401, 0.8303], ["O", "2i", 0.1321, 0.0453, 0.8457], ["O", "2i", 0.2359, 0.1045, 0.1839], ["O", "2i", 0.4245, 0.4255, 0.8603], ["O", "2i", 0.4378, 0.8202, 0.0058], ["O", "2i", 0.4821, 0.4598, 0.2987], ["S", "2i", 0.0097, 0.1198, 0.2184]], "relaxed_in": "r²SCAN+rVV10", "starting_structure": "a measured one from the Crystallography Open Database", "slab": {"atoms": 84, "thickness_A": 12.3, "surface_cell": {"a": 8.12, "b": 9.88, "gamma": 111.6}}}, "ground_state": {"method": "r²SCAN+rVV10", "program": "dft", "energy_above_hull_meV_per_atom": 159, "magnetic_order": "none"}, "notes_on_the_results": {"notes": ["More than 3.5 Å below the face, neighbouring atoms move 0.5 Å against each other as the slab relaxes, so it may no longer be a piece of this crystal. So its figures are unreliable, and none is given as a value."], "on_the_method": {"known_error": "None applies, since it gives no value."}}, "run_times": {"this_property": ["The learned potential PET-OMat, first guess at the structure, which DFT may not use (42 atoms): 34 s on 4 vCPUs (AMD EPYC).", "The learned potential PET-OMat, screening and relaxations of candidate slabs, 4 runs: from 4.9 min (at most 128 atoms, 1 face) to 25 min (at most 128 atoms, 14 faces) on 16 vCPUs (AMD EPYC), summing to 47 min.", "r²SCAN+rVV10 relaxation in a fixed cell, 7 runs (cell with vacuum): from 60 s (84 atoms, 4 k-points, 11 steps) to 4.0 min (126 atoms, 4 k-points, 32 steps) on 16 vCPUs (Intel Xeon), summing to 13 min.", "r²SCAN+rVV10 single point, 13 runs: from 8 s (42 atoms, 36 k-points) to 2.4 min (210 atoms, 9 k-points, cell with vacuum) on 16 vCPUs (Intel Xeon), summing to 9.6 min.", "r²SCAN+rVV10 single point with band energies, 5 runs: from 5 s (42 atoms, 18 k-points, bands at 1 k-point) to 4.9 min (210 atoms, 9 k-points, bands at 14 k-points, cell with vacuum) on 16 vCPUs (Intel Xeon), summing to 8.5 min.", "HSE06 single point with band energies (42 atoms, 18 k-points, bands at 2 k-points): 35 s on 16 vCPUs (Intel Xeon).", "HSE06 single point, 3 runs (4 k-points, cell with vacuum): from 2.0 min (84 atoms) to 3.1 min (126 atoms) on 16 vCPUs (Intel Xeon), summing to 7.7 min.", "Together these used 23 vCPU-hours.", "These runs were for 4 cuts of its faces together."]}}